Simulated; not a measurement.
{"property": "formation energy and charge levels of a defect in a 2D semiconductor or insulator", "host": "monolayer WSe₂ (2H) under 2% biaxial tension", "formula": "WSe2", "defect": "Te on a site of Se", "symbol": "Te_Se", "series": ["Atoms on a site of Se, in monolayer WSe₂ under 2% biaxial tension, with what is put in changing", "Te_Se in monolayer WSe₂, with the biaxial strain changing"], "method": "Plane-wave PAW DFT in our DFT code, on a free-standing monolayer that repeats only in its plane, with no symmetry and no vibrations. r²SCAN+rVV10 made 63 rough relaxations in a cell of 48 sites at one k-point, from different sites, remade bonds, random moves and net spins, and from the lowest neutral shapes among 120 relaxations in a learned potential. The search had no starts from the learned potential PET-MAD. In 3,051 other cases its starts gave a neutral form over 0.1 eV (4% of a typical gap) below the other first starts' in 1.0%, and such a form of another defect in 2.4%. That test covered only neutral states. r²SCAN+rVV10 relaxed the lowest few at each charge in the main cell of 108 sites at Γ, and HSE06, which has no dispersion here, relaxed the lowest few of those, and each charge's shape at the next. r²SCAN+rVV10 also tried HSE06's lowest. rev-vdW-DF2 relaxed only r²SCAN+rVV10's lowest, or failing that HSE06's. Each of these three functionals has its own lattice, which is strained and held. Forces were brought under 0.025 eV/Å. The charges from −2 to +2 were tried. The screened hybrid is a single point on HSE06's structure. It is r²SCAN with a share of exact exchange that follows the sheet's calculated screening, from 6% at short range to 100% at long range. Spin–orbit coupling is only in the values that name it, which are single points with any moment along the normal. Each listed charge's lowest state in the main cell was tested by our DFT code's search for lower electronic states. A charged cell is corrected to a lone defect by our own form of the dielectric-slab correction (after Komsa and others, Phys. Rev. X 4, 031044), with r²SCAN+rVV10's static polarisabilities and the far atoms' potentials. VASP 6.6.1 repeated r²SCAN+rVV10's structures as single points.", "lab_check_and_known_error": "This kind missed its lab check for levels, sites and ionisation energies, and passed it for the type of doping. The levels were measured by tunnelling in Mo and W dichalcogenides on substrates, while these sheets are free, and are themselves uncertain by 0.1 to 0.35 eV. With spin–orbit shifts added, HSE06's one-electron levels missed 21 measured depths by 0.30 eV on average (14% of the gap, against a mark of 10%), mostly by being shallower, and ordered 87% of clearly different pairs rightly. Its charge transition levels missed 12 by 0.29 eV (15%), the screened hybrid's by 0.27 (14%), and both ordered only 55% rightly. HSE06 had the measured type of doping in 24 of 26 cases, and the site, shape or spin in 10 of 14, some of them measured on thicker crystals, and two hosts' ionisation energies missed by 3% on average. Before doubtful measurements were set aside those were 25 of 29, 10 of 15 and, for three hosts, 6%. No formation energy was checked against a measurement. In r²SCAN+rVV10, and mostly in Mo and W dichalcogenides, a cell about twice as large moved formation energies and levels by 0.02 eV on average (under 1% of the mean energy or gap), though a shallow carrier's can move by 0.2. In that functional VASP repeated 49 formation energies to 0.02 eV on average (0.7% of their mean size), and 99 levels to under 0.01 eV (0.3% of the gap). In 59 cases from across this kind, a search with three times the starts found an HSE06 state that was over 0.1 eV lower (4% of a typical gap) at 10 of 195 charges, by up to 0.85 eV, though at none in a Mo or W dichalcogenide.", "definitions": "A defect counts as named while its guests stay near their sites and no other atom leaves its own by most of a bond. Other defects of the same atoms, such as swaps, weren't searched in full. Charge transition levels are thermodynamic, between the lowest shapes and spins found at each charge, and include the weakly screened energy of charging a sheet in vacuum. Of the band gaps, only the screened hybrid's and G₀W₀'s have that energy too, so a level just beyond another method's edge (a negative depth) can be inside a free sheet's gap. The screened hybrid's depths can be a few tenths of an eV too large, as its gap is mostly wider than G₀W₀'s and lacks spin–orbit coupling. A substrate or a dielectric would narrow the gap, and make donors and acceptors shallower. A carrier spreads over the cell if its mean weight on the outer half of the atoms is over 60% of that on all. A charge that is only such a carrier isn't counted, and a method that doesn't hold a charge has no value for its levels. A defect that is positive at mid-gap acts as a donor, and one that is negative as an acceptor, while a neutral one may still be a deep trap. There two charges are given where a level lies within 0.1 eV, and a neutral defect's spread carrier counts as given up. The screening length is 2π times the in-plane polarisability. One-electron levels are Kohn–Sham eigenvalues above that method's valence band, aligned by the far atoms with no charge correction. They're among the ten bands on either side of the last filled one, less those that spread over the cell. Without spin or spin–orbit coupling each holds two electrons. HSE06's solid reservoirs have r²SCAN+rVV10's cells, which are scaled to its own minimum unless they hold layers, chains or molecules. In a limit that is rich in one of the host's elements, the monolayer sets the other's, and no further compound is considered. A method in which the monolayer is unstable against its elements has no such limits. Heights count from the bent sheet, and nearest atoms are in Å from the defect's middle, with z along the normal. Moments are Hirshfeld's. A small v is a vacancy.", "notes": ["At the charge +2, r²SCAN+rVV10 didn't hold a further hole at the defect.", "At the charge +1, r²SCAN+rVV10 didn't hold a further hole at the defect.", "At the charge -1, r²SCAN+rVV10 didn't hold a further electron at the defect.", "At the charge -2, r²SCAN+rVV10 didn't hold a further electron at the defect."], "host_values": {"lattice_constants_Å": {"HSE06": [3.353], "r²SCAN+rVV10": [3.365], "rev-vdW-DF2": [3.37]}, "bonds_in_HSE06_Å": {"W–Se": [2.54]}, "band_gap_eV": {"HSE06": 1.79, "screened hybrid": 2.29, "r²SCAN+rVV10": 1.46, "rev-vdW-DF2": 1.37, "r²SCAN+rVV10 with spin–orbit coupling": 1.17}, "valence_band_from_the_vacuum_eV": {"HSE06": -5.56, "screened hybrid": -5.84, "r²SCAN+rVV10": -5.44, "rev-vdW-DF2": -5.41, "r²SCAN+rVV10 with spin–orbit coupling": -5.17}, "static_screening_length_in_r²SCAN+rVV10_Å": 45.5, "formation_energy_eV_per_formula_unit": {"HSE06": -1.91, "r²SCAN+rVV10": -1.59, "rev-vdW-DF2": -1.45}}, "formation_energy_when_neutral_eV": {"from solid Te (P3_121) and solid Se (P3_121)": {"HSE06": 0.73, "r²SCAN+rVV10": 0.77, "rev-vdW-DF2": 0.72, "r²SCAN+rVV10 in VASP": 0.77}, "on the two limits": "They are lower bounds, since a guest's own compounds with the host's elements may form first, which can raise them by several eV.", "W-rich, with Te from solid Te (P3_121)": {"HSE06": -0.22, "r²SCAN+rVV10": -0.03, "rev-vdW-DF2": 0.0}, "Se-rich, with Te from solid Te (P3_121)": {"HSE06": 0.73, "r²SCAN+rVV10": 0.77, "rev-vdW-DF2": 0.72}}, "charge_with_the_Fermi_level_at_mid_gap": {"HSE06": "0", "screened hybrid": "0", "r²SCAN+rVV10": "0", "rev-vdW-DF2": "0"}, "charges_stable_within_the_gap": {"HSE06": [0], "screened hybrid": [0]}, "charge_transition_levels": [], "agreement_of_the_methods": "HSE06, r²SCAN+rVV10 and rev-vdW-DF2 agree on the sign of the formation energy from the elements, and span 0.05 eV, or 6% of the largest. HSE06, screened hybrid, r²SCAN+rVV10 and rev-vdW-DF2 agree on its charge at mid-gap.", "states": [{"charge": 0, "method": "HSE06", "net_spin_μB": 0, "structure": "One Te lies 0.24 Å outwards from a site of Se, with 3 W at 2.71 Å.", "Bader_charges_e": ["Te -0.27"], "one_electron_levels_in_the_gap_eV": {"HSE06": [], "r²SCAN+rVV10 with spin–orbit coupling": []}, "nearest_atoms": ["Te 0.00 0.00 1.91", "W 0.00 -1.98 0.05", "W 1.71 0.99 0.05", "W -1.71 0.99 0.05", "Se 0.00 0.00 -1.54", "Se 1.70 -2.94 1.67", "Se 3.39 0.00 1.67", "Se -1.69 2.94 1.67", "Se 1.69 2.94 1.67", "Se -3.39 0.00 1.67", "Se -1.70 -2.94 1.67"]}], "run_times": ["r²SCAN+rVV10 single point in our DFT code (48 atoms): 22 s on 4 vCPUs (AMD EPYC).", "r²SCAN+rVV10 rough relaxations of the search, up to eight in turn, in our DFT code, 15 runs (48 atoms): 55 to 1,250 s each on 4 vCPUs (AMD EPYC 9755).", "relaxations with a learned potential, and not DFT (48 atoms): 5 s on one shared H100.", "r²SCAN+rVV10 single point in our DFT code, 3 runs (108 atoms): 34 to 77 s each on 16 vCPUs (AMD EPYC, AMD EPYC 9755).", "r²SCAN+rVV10 relaxation in our DFT code, 8 runs (108 atoms): 108 to 353 s each on 16 vCPUs (AMD EPYC 9755).", "HSE06 single point in our DFT code (108 atoms): 14 s on one H200.", "HSE06 relaxation in our DFT code (108 atoms): 12 s on one H100.", "HSE06 search for a lower electronic state in our DFT code (108 atoms): 51 s on one H100.", "r²SCAN+rVV10 search for a lower electronic state in our DFT code (108 atoms): 681 s on 16 vCPUs (AMD EPYC 9755).", "screened hybrid single point in our DFT code (108 atoms): 32 s on one H200.", "screened hybrid single point with a search for a lower electronic state in our DFT code (108 atoms): 41 s on one H100.", "rev-vdW-DF2 single point in our DFT code (108 atoms): 33 s on 16 vCPUs (AMD EPYC).", "rev-vdW-DF2 relaxation with a search for a lower electronic state in our DFT code (108 atoms): 59 s on 16 vCPUs (Intel Xeon 6975P-C).", "r²SCAN+rVV10 spin–orbit single point in our DFT code (108 atoms): 16 s on one H200.", "r²SCAN+rVV10 spin–orbit single point with a search for a lower electronic state in our DFT code (108 atoms): 23 s on one H100."]}